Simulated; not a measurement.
{"subject": "A step of wet etching: the Si–O bond of Si(OSiH₃)₃–OSiH₃, attacked in water by OH⁻, with 3 further water molecules", "context": "The cluster is a free molecule that stands for one site of SiO₂, with no lattice to hold it. The etchant is met in TMAH, KOH and ammonia baths. Clusters and etchants are crossed systematically, so this needn't be a workable etch, and one step's rate isn't a film's etch rate.", "cluster_smiles": "[SiH3]O[Si:1](O[SiH3])(O[SiH3])[O:2][SiH3]", "etchant_smiles": "[OH-:3]", "numbered_atoms": "1 is the centre, 2 leaves it, and 3 or an atom like it attacks. Protons on N, O, S and halogens are free to move, so the names are of the starting forms.", "total_charge": -1, "method": {"search": "A learned potential (OrbMol-v2), with a correction for the solvent that we fitted to DFT, searched at random for the complexes, intermediates and saddles, with protons passing directly or by way of the other molecules. It kept only paths on which the named etchant breaks the named bond, though a water may bind the centre too, and which leave the cluster's other bonds whole. So an attack by another of the molecules, on another bond or on a capping group may be faster. Most of that search ran on a quicker network that we taught to copy the potential, which then refined the lowest. All structures are closed shells, so no path by way of radicals, or of the solid's own electrons and holes, was searched.", "structures_and_vibrations": "B3LYP-D4 in PySCF, in a C-PCM continuum of water with SMD's radii (but at least 2 Å for metals), then converged the lowest candidates, followed each saddle downhill to both its ends by relaxations in short steps, and gave the vibrations, by differences of its forces. Its basis is def2-SVP on H to F, and def2-TZVP on heavier atoms without the main groups' f functions, with diffuse functions on N, chalcogens and halogens. Every structure, vibration and energy here is from DFT or beyond. ", "energies": "Final energies are single points by PySCF, in the def2-TZVPD basis with density fitting, in SMD's continuum of water at 25 °C, with SMD18's radii for Br and I and at least 2 Å for each metal. Elements past Kr have def2's scalar-relativistic core potentials, and there is no other relativity, no spin–orbit coupling and no counterpoise correction. The second continuum is C-PCM, with 1.2 times the van der Waals radii (1.32 Å for H, and at least 2.4 Å for metals) and no surface tensions. The values in a vacuum are on the same structures. There most ions with two or more negative charges don't bind their last electrons, which only the basis holds in. CCSD(T) is a composite estimate of its basis limit in a vacuum, with ωB97M-V's solvation energy added: Hartree–Fock in quadruple zeta, MP2's correlation extrapolated from triple and quadruple zeta (both by PySCF), and Psi4's DLPNO-CCSD(T) less its local MP2 in triple zeta, with its normal cut-offs, but for a tight one on pairs and looser ones on triples. The bases are jun-cc-pV(n+d)Z for H, B to F and Al to Cl, cc-pwCVnZ for the d block, and aug-cc-pwCVnZ less its highest diffuse shell for the heavier p block, with core potentials from Cu on. The d block's outer cores and the heavier p block's d shells are correlated, and other cores are frozen. On 14 small reactions of ours, the local approximation was 0.014 eV (0.6% of their mean size) from canonical CCSD(T) on average, and at most 0.04 eV (3%), and bound every complex a little too weakly.", "charges_and_bond_orders": "Charges, Wiberg's bond orders (both in intrinsic atomic orbitals) and frontier levels are ωB97M-V's in SMD. Atoms are numbered by their lines in that point's own structure, and angles are in degrees.", "free_energies": "A free energy adds to each method's energy the zero-point and thermal terms of a rigid rotor and harmonic oscillator, with Grimme's free-rotor entropy for soft modes, at 1 mol/L. Each state is the lowest arrangement that was found for it, with no symmetry number or entropy of conformers, so values are for one bond. Changes of conformer and of hydrogen bonds, the moves of protons away from an intermediate's centre or within the reactants' and products' complexes, and a metal's uptake of water are all taken to be fast.", "barriers_and_rates": "The barrier is the largest rise in free energy along the path, from the separate reactants, their complex, or any intermediate that is reached before that rise's top. B3LYP-D4, with estimated thermal terms, judges which minima off the path are so reached. But where such a minimum seemed deep enough to raise the barrier, and its way in lay within about 30 kJ/mol of that top, ωB97M-V at 25 °C settles it for all methods. Every method's barrier is along the path that is lowest by ωB97M-V, which needn't be its own lowest. Rates are Eyring's, with no tunnelling or recrossing. The continuum is that of pure water at 25 °C at every temperature, which is a rough stand-in for a hot or concentrated bath, and its own entropy is counted in the energy. Bringing molecules together costs a gas's entropy here, so a barrier from the separate reactants probably grows too fast with temperature, by roughly 15 kJ/mol in 100 K, and these rates give no reliable activation energy."}, "known_errors": "These calculations missed their check against measurements, in every method. On 31 measured rates of molecules in water, ωB97M-V's barriers are 13 kJ/mol (17%) off on average, which is over a hundredfold in rate. It orders 49 of 53 clearly different pairs of molecules' rates rightly, but its differences are about as far off as the measured ones are large. Against 19 etch rates of Si, Ge and their compounds, each taken as one site's barrier, it's 27 kJ/mol (30%) off, and orders only 16 of 21 clear pairs rightly, so it doesn't predict selectivities. Its 22 activation energies are 30 kJ/mol (51%) too low on average. No molecule tested an oxidation, fluoride's attack on Si, or any bond of Si or Ge but Si–O, and nothing tested HfO₂, ZrO₂, a low-k film or any III–V compound but AlN. For Si–O bonds, ωB97M-V's barriers are 13 kJ/mol (19%) too high on average for four methylsiloxanes with H₃O⁺ and OH⁻, but 30 (30%) too low against six etch rates of silica. Water's own path also runs in such a bath, so a barrier above water's doesn't mean that this etchant slows the step. In our own tests, three new searches in place of the one, with an earlier and less thorough way of following them up, moved 102 barriers by 4 kJ/mol (6%) on average, 13 of them by over 10, and by at most 26. Converging and vibrating the structures again in a triple-zeta basis on every atom moved 21 smaller cases' barriers by 1.2 kJ/mol (1.4%) on average, and by at most 4. The forces leave out the grid's response. Adding it, on a finer grid, moved 34 structures' free energies by 0.3 kJ/mol on average (0.4% of a typical barrier), and by at most 3.", "separate_reactants": {"about": "The zero of every level is the cluster alone at 1 mol/L, and the etchant together with its waters at 1 mol/L, each in the continuum.", "cluster": {"centre": "Si3", "centre's_charge": 1.95, "centre's_neighbours": [{"atoms": "Si3–O8", "group": "O(Si), which leaves", "length_ang": 1.62, "bond_order": 0.73, "charge": -1.02, "hydrogen_bonds_accepted": 0}, {"atoms": "Si3–O2", "group": "O(Si)", "length_ang": 1.618, "bond_order": 0.73, "charge": -1.01, "hydrogen_bonds_accepted": 0, "angle_from_the_leaving_atom": 110}, {"atoms": "Si3–O4", "group": "O(Si)", "length_ang": 1.62, "bond_order": 0.73, "charge": -1.02, "hydrogen_bonds_accepted": 0, "angle_from_the_leaving_atom": 110}, {"atoms": "Si3–O6", "group": "O(Si)", "length_ang": 1.615, "bond_order": 0.74, "charge": -1.01, "hydrogen_bonds_accepted": 0, "angle_from_the_leaving_atom": 110}], "highest_filled_eV": -11.039, "lowest_empty_eV": 0.713, "imaginary_modes_counted_as_real_per_cm": ["9i"]}, "etchant_with_its_waters": {"molecules": "OH⁻ + 3 H₂O", "highest_filled_eV": -9.85}}, "mechanism": "associative: the centre takes a new group, and the bond breaks afterwards", "lowest_path_found": [{"point": "the reactants' complex", "molecules": "Si₅H₁₂O₄ + OH⁻ + 3 H₂O", "free_energy_at_25_C_kJ_per_mol": {"ωB97M-V": 41.5, "PBE0-D3(BJ)": 43.6, "r²SCAN-D4": 39.4, "LC-ωPBE-D3(BJ)": 45.1, "ωB97M-V in C-PCM": 46.6}, "energy_without_thermal_terms_by_ωB97M-V_kJ_per_mol": -31.6, "centre": "Si3", "centre's_charge": 1.93, "centre's_neighbours": [{"atoms": "Si3–O8", "group": "O(Si), which leaves", "length_ang": 1.615, "bond_order": 0.74, "charge": -1.01, "hydrogen_bonds_accepted": 0}, {"atoms": "Si3–O2", "group": "O(Si)", "length_ang": 1.622, "bond_order": 0.73, "charge": -1.0, "hydrogen_bonds_accepted": 1, "angle_from_the_leaving_atom": 110}, {"atoms": "Si3–O4", "group": "O(Si)", "length_ang": 1.62, "bond_order": 0.73, "charge": -1.0, "hydrogen_bonds_accepted": 1, "angle_from_the_leaving_atom": 111}, {"atoms": "Si3–O6", "group": "O(Si)", "length_ang": 1.621, "bond_order": 0.73, "charge": -1.0, "hydrogen_bonds_accepted": 1, "angle_from_the_leaving_atom": 110}], "imaginary_modes_counted_as_real_per_cm": ["20i"]}, {"point": "saddle 1", "what": "Between the two ends of its descents, Si3–O13 forms.", "unstable_mode_per_cm": "157i", "that_mode_mostly_changes": ["Si3–O13"], "free_energy_at_25_C_kJ_per_mol": {"ωB97M-V": 54.2, "PBE0-D3(BJ)": 63.3, "r²SCAN-D4": 52.7, "LC-ωPBE-D3(BJ)": 62.9, "ωB97M-V in C-PCM": 53.9}, "energy_without_thermal_terms_by_ωB97M-V_kJ_per_mol": -30.0, "centre": "Si3", "centre's_charge": 1.9, "centre's_neighbours": [{"atoms": "Si3–O8", "group": "O(Si), which leaves", "length_ang": 1.674, "bond_order": 0.64, "charge": -1.03, "hydrogen_bonds_accepted": 0}, {"atoms": "Si3–O2", "group": "O(Si)", "length_ang": 1.629, "bond_order": 0.73, "charge": -1.0, "hydrogen_bonds_accepted": 0, "angle_from_the_leaving_atom": 100}, {"atoms": "Si3–O4", "group": "O(Si)", "length_ang": 1.635, "bond_order": 0.71, "charge": -1.0, "hydrogen_bonds_accepted": 0, "angle_from_the_leaving_atom": 99}, {"atoms": "Si3–O6", "group": "O(Si)", "length_ang": 1.628, "bond_order": 0.71, "charge": -1.0, "hydrogen_bonds_accepted": 0, "angle_from_the_leaving_atom": 101}, {"atoms": "Si3–O13", "group": "OH", "length_ang": 2.434, "bond_order": 0.18, "charge": -0.89, "hydrogen_bonds_accepted": 2, "angle_from_the_leaving_atom": 177}]}, {"point": "intermediate 1", "what": "an adduct", "molecules": "Si₅H₁₃O₅⁻ + 3 H₂O", "free_energy_at_25_C_kJ_per_mol": {"ωB97M-V": 1.8, "PBE0-D3(BJ)": 13.2, "r²SCAN-D4": 5.1, "LC-ωPBE-D3(BJ)": 9.2, "ωB97M-V in C-PCM": 0.5}, "energy_without_thermal_terms_by_ωB97M-V_kJ_per_mol": -96.7, "centre": "Si3", "centre's_charge": 1.84, "centre's_neighbours": [{"atoms": "Si3–O8", "group": "O(Si), which leaves", "length_ang": 1.698, "bond_order": 0.62, "charge": -1.0, "hydrogen_bonds_accepted": 1}, {"atoms": "Si3–O2", "group": "O(Si)", "length_ang": 1.749, "bond_order": 0.56, "charge": -1.03, "hydrogen_bonds_accepted": 0, "angle_from_the_leaving_atom": 90}, {"atoms": "Si3–O4", "group": "O(Si)", "length_ang": 1.791, "bond_order": 0.51, "charge": -1.01, "hydrogen_bonds_accepted": 1, "angle_from_the_leaving_atom": 89}, {"atoms": "Si3–O6", "group": "O(Si)", "length_ang": 1.678, "bond_order": 0.65, "charge": -1.0, "hydrogen_bonds_accepted": 0, "angle_from_the_leaving_atom": 119}, {"atoms": "Si3–O10", "group": "OH", "length_ang": 1.692, "bond_order": 0.68, "charge": -0.86, "hydrogen_bonds_accepted": 1, "angle_from_the_leaving_atom": 121}]}, {"point": "saddle 2", "what": "Between the two ends of its descents, Si3–O8 breaks.", "unstable_mode_per_cm": "148i", "that_mode_mostly_changes": ["Si3–O8"], "free_energy_at_25_C_kJ_per_mol": {"ωB97M-V": 28.5, "PBE0-D3(BJ)": 36.2, "r²SCAN-D4": 29.1, "LC-ωPBE-D3(BJ)": 37.2, "ωB97M-V in C-PCM": 24.8}, "energy_without_thermal_terms_by_ωB97M-V_kJ_per_mol": -58.8, "centre": "Si3", "centre's_charge": 1.89, "centre's_neighbours": [{"atoms": "Si3–O8", "group": "O(Si), which leaves", "length_ang": 2.417, "bond_order": 0.17, "charge": -1.04, "hydrogen_bonds_accepted": 1}, {"atoms": "Si3–O2", "group": "O(Si)", "length_ang": 1.633, "bond_order": 0.71, "charge": -1.01, "hydrogen_bonds_accepted": 0, "angle_from_the_leaving_atom": 80}, {"atoms": "Si3–O4", "group": "O(Si)", "length_ang": 1.663, "bond_order": 0.66, "charge": -1.02, "hydrogen_bonds_accepted": 0, "angle_from_the_leaving_atom": 174}, {"atoms": "Si3–O6", "group": "O(Si)", "length_ang": 1.634, "bond_order": 0.7, "charge": -1.0, "hydrogen_bonds_accepted": 0, "angle_from_the_leaving_atom": 82}, {"atoms": "Si3–O12", "group": "OH", "length_ang": 1.649, "bond_order": 0.73, "charge": -0.88, "hydrogen_bonds_accepted": 1, "angle_from_the_leaving_atom": 76}]}, {"point": "the products' complex", "molecules": "Si₄H₉O₄⁻ + SiH₄O + 3 H₂O", "free_energy_at_25_C_kJ_per_mol": {"ωB97M-V": -9.6, "PBE0-D3(BJ)": -9.8, "r²SCAN-D4": -13.1, "LC-ωPBE-D3(BJ)": -6.4, "ωB97M-V in C-PCM": -9.5}, "energy_without_thermal_terms_by_ωB97M-V_kJ_per_mol": -85.9, "centre": "Si3", "centre's_charge": 1.88, "centre's_neighbours": [{"atoms": "Si3–O8", "group": "OH(Si), which leaves", "length_ang": 3.533, "bond_order": 0, "charge": -0.93, "hydrogen_bonds_accepted": 1}, {"atoms": "Si3–O2", "group": "O(Si)", "length_ang": 1.646, "bond_order": 0.68, "charge": -1.02, "hydrogen_bonds_accepted": 0}, {"atoms": "Si3–O4", "group": "O(Si)", "length_ang": 1.638, "bond_order": 0.7, "charge": -1.01, "hydrogen_bonds_accepted": 0}, {"atoms": "Si3–O6", "group": "O(Si)", "length_ang": 1.642, "bond_order": 0.69, "charge": -1.02, "hydrogen_bonds_accepted": 0}, {"atoms": "Si3–O10", "group": "O", "length_ang": 1.587, "bond_order": 0.92, "charge": -1.02, "hydrogen_bonds_accepted": 3}]}], "barrier": {"at_25_C_kJ_per_mol": {"ωB97M-V": 54.2, "PBE0-D3(BJ)": 63.3, "r²SCAN-D4": 52.7, "LC-ωPBE-D3(BJ)": 62.9, "ωB97M-V in C-PCM": 53.9}, "range_over_the_methods_kJ_per_mol": 10.6, "that_range_as_percent_of_ωB97M-V's_barrier": 20, "by_ωB97M-V_it_runs": "from the separate reactants to saddle 1", "its_parts_by_ωB97M-V_kJ_per_mol": {"energy_in_a_vacuum": -98.0, "the_continuum": 68.0, "zero_point_energy": 16.4, "thermal_enthalpy": -6.3, "minus_T_times_entropy": 74.1}, "the_same_rise_by_the_structures'_B3LYP-D4_kJ_per_mol": 68.3}, "rates": [{"celsius": 25, "barrier_by_ωB97M-V_kJ_per_mol": 54.2, "log10_of_the_rate_per_second_with_1_mol_per_L_of_etchant": {"ωB97M-V": 3.3, "PBE0-D3(BJ)": 1.7, "r²SCAN-D4": 3.6, "LC-ωPBE-D3(BJ)": 1.8, "ωB97M-V in C-PCM": 3.3}, "log10_of_the_dilute_rate_constant_from_the_separate_reactants_by_ωB97M-V_L_per_mol_s": 3.3}, {"celsius": 80, "barrier_by_ωB97M-V_kJ_per_mol": 66.8, "log10_of_the_rate_per_second_with_1_mol_per_L_of_etchant": {"ωB97M-V": 3.0, "PBE0-D3(BJ)": 1.6, "r²SCAN-D4": 3.2, "LC-ωPBE-D3(BJ)": 1.7, "ωB97M-V in C-PCM": 3.0}}], "net_reaction": {"about": "That bond's reaction with the neutral reagent, between separate molecules in the continuum with no explicit water, each at 1 mol/L but for water, which is pure. Against eight measured equilibria, ωB97M-V's net reactions are 28 kJ/mol (109%) too favourable for the four in which HF replaces a borate's OH, and 6 (47%) off on average for the rest.", "smiles": "O + [SiH3]O[Si](O[SiH3])(O[SiH3])O[SiH3] >> O[SiH3] + O[Si](O[SiH3])(O[SiH3])O[SiH3]", "free_energy_at_25_C_kJ_per_mol": {"ωB97M-V": 7.6, "PBE0-D3(BJ)": 8.5, "r²SCAN-D4": 7.2, "LC-ωPBE-D3(BJ)": 10.4, "CCSD(T)": 9.8, "ωB97M-V in C-PCM": 8.5}, "energy_without_thermal_terms_by_ωB97M-V_kJ_per_mol": 19.2}, "other_saddles_or_held_points": {"about": "These are the structures' own B3LYP-D4 energies, with no thermal terms, above the reactants' complex. None is on the paths above.", "list": [{"between": ["intermediate 1", "an adduct"], "is_a_saddle": true, "energy_kJ_per_mol": 31.1, "changing_bonds_ang": ["O–H 1.15", "O–H 1.49", "O–H 1.29", "O–H 1.04"]}, {"between": ["the reactants' complex", "an adduct"], "is_a_saddle": true, "energy_kJ_per_mol": 34.1, "changing_bonds_ang": ["Si–O 2.29"]}]}, "starts_in_the_search": 8153, "series": ["Si–OSiH₃, with OH or OSiH₃ on the centre, in which what changes is the number of OSiH₃ groups on the centre", "Si–OSiH₃, with F or OSiH₃ on the centre, in which what changes is the number of OSiH₃ groups on the centre", "Si–OSiH₃, with OSiH₃ or CH₃ on the centre, in which what changes is the number of CH₃ groups on the centre", "Si–OSiH₃, with OSiH₃ or H on the centre, in which what changes is the number of H groups on the centre", "Si(OSiH₃)₃–OSiH₃ with each etchant"], "structures_ang": {"the separate cluster": ["Si -1.192 -1.717 2.276", "O -0.596 -0.362 1.550", "Si -0.119 0.371 0.189", "O 1.457 0.733 0.298", "Si 2.892 0.341 1.013", "O -0.957 1.737 -0.004", "Si -1.911 2.668 -0.976", "O -0.377 -0.610 -1.075", "Si 0.247 -1.410 -2.373", "H -0.313 -2.060 3.416", "H -2.563 -1.438 2.763", "H -1.220 -2.835 1.303", "H 3.979 0.722 0.084", "H 2.938 -1.116 1.281", "H 3.029 1.087 2.286", "H -2.137 1.975 -2.267", "H -3.203 2.896 -0.291", "H -1.230 3.962 -1.209", "H -0.202 -0.740 -3.615", "H 1.728 -1.398 -2.302", "H -0.251 -2.804 -2.345"], "the reactants' complex": ["Si -1.892 -0.868 -2.414", "O -0.632 -0.564 -1.377", "Si 0.083 0.646 -0.568", "O 1.453 0.099 0.103", "Si 2.910 -0.634 -0.200", "O -0.915 1.144 0.608", "Si -1.123 2.350 1.728", "O 0.386 1.871 -1.576", "Si 1.415 2.932 -2.305", "O -0.744 -2.490 2.122", "O 0.361 -3.150 -0.153", "O 0.734 -0.534 3.028", "O -2.803 -1.171 1.195", "H -3.050 -0.019 -2.050", "H -1.460 -0.563 -3.797", "H -2.234 -2.300 -2.289", "H 3.957 0.412 -0.244", "H 3.188 -1.579 0.901", "H 2.852 -1.341 -1.499", "H -2.006 1.824 2.790", "H 0.191 2.744 2.286", "H -1.757 3.514 1.067", "H 1.049 3.024 -3.736", "H 1.277 4.258 -1.661", "H 2.807 2.444 -2.165", "H -0.927 -3.211 2.741", "H 0.124 -2.389 -0.706", "H -0.062 -2.936 0.744", "H 0.161 -1.311 2.711", "H 1.073 -0.148 2.206", "H -2.035 -1.715 1.577", "H -2.380 -0.340 0.929"], "saddle 1": ["Si -0.181 0.872 -3.105", "O -0.717 -0.266 -2.046", "Si -0.702 -0.660 -0.465", "O -1.778 0.110 0.497", "Si -2.498 1.570 0.717", "O 0.741 -1.053 0.176", "Si 1.539 -2.189 1.048", "O -1.435 -2.163 -0.534", "Si -2.803 -2.808 0.092", "O 2.965 1.274 -0.880", "O 0.972 1.520 2.252", "O 3.632 0.873 1.786", "O 0.451 1.478 -0.294", "H -0.711 2.222 -2.809", "H -0.710 0.455 -4.429", "H 1.296 0.901 -3.189", "H -2.508 2.357 -0.539", "H -3.898 1.303 1.126", "H -1.833 2.345 1.787", "H 1.511 -1.830 2.486", "H 0.918 -3.526 0.874", "H 2.942 -2.237 0.576", "H -4.010 -2.071 -0.362", "H -2.776 -2.800 1.578", "H -2.896 -4.212 -0.376", "H 3.049 0.529 -1.492", "H 0.448 0.810 2.649", "H 0.725 1.511 1.259", "H 2.716 1.064 2.095", "H 3.534 0.953 0.809", "H 1.960 1.358 -0.697", "H 0.058 2.309 -0.593"], "intermediate 1": ["Si 2.429 1.094 1.406", "O 1.861 0.411 0.042", "Si 0.232 0.089 -0.507", "O -1.435 -0.293 -1.039", "Si -2.243 0.156 -2.387", "O 0.358 1.212 -1.747", "Si 1.607 2.144 -2.268", "O -0.385 0.586 0.995", "Si -1.754 1.425 1.369", "O 0.680 -1.521 -0.768", "O -2.339 -2.389 0.588", "O 1.881 -2.861 1.273", "O -0.348 -1.827 2.606", "H 3.903 1.239 1.257", "H 2.180 0.266 2.616", "H 1.872 2.450 1.658", "H -1.532 -0.221 -3.638", "H -2.533 1.612 -2.436", "H -3.547 -0.561 -2.377", "H 2.061 3.108 -1.236", "H 1.098 2.915 -3.430", "H 2.763 1.330 -2.719", "H -2.054 2.445 0.336", "H -2.927 0.534 1.534", "H -1.500 2.108 2.661", "H -0.050 -2.060 -1.104", "H -2.103 -1.646 -0.012", "H -1.704 -2.297 1.329", "H 1.516 -2.410 0.470", "H 1.847 -3.807 1.068", "H 0.447 -2.290 2.255", "H -0.281 -0.938 2.207"], "saddle 2": ["Si -0.961 -2.079 -0.533", "O -0.830 -0.451 -0.783", "Si -0.395 0.848 0.107", "O -1.077 2.084 -0.773", "Si -2.039 2.215 -2.095", "O -1.164 0.956 1.544", "Si -2.326 1.868 2.266", "O 0.813 -0.892 1.269", "Si 0.600 -1.099 2.852", "O 2.172 1.416 -2.561", "O 2.507 -1.353 -2.621", "O 1.173 1.357 0.089", "O 2.902 -1.806 0.025", "H -1.555 -2.413 0.779", "H -1.920 -2.528 -1.580", "H 0.300 -2.812 -0.762", "H -2.330 3.655 -2.299", "H -1.364 1.680 -3.304", "H -3.317 1.486 -1.898", "H -1.867 3.270 2.420", "H -2.585 1.282 3.601", "H -3.575 1.851 1.465", "H -0.776 -1.537 3.234", "H 1.520 -2.157 3.384", "H 0.888 0.125 3.663", "H 1.856 1.518 -1.640", "H 1.699 -1.820 -2.880", "H 2.627 -1.561 -1.657", "H 2.283 0.442 -2.650", "H 1.692 0.703 0.595", "H 2.078 -1.495 0.531", "H 2.973 -2.753 0.211"], "the products' complex": ["Si 2.932 -0.415 1.274", "O 1.313 -0.450 0.992", "Si -0.013 0.518 0.871", "O -0.510 0.869 2.392", "Si -0.868 0.209 3.855", "O 0.491 1.952 0.250", "Si 1.032 2.676 -1.125", "O -0.241 -1.529 -1.999", "Si 1.266 -2.189 -1.949", "O -1.131 -0.185 -0.009", "O -2.701 1.400 -1.463", "O -2.941 -1.682 1.269", "O -1.185 0.535 -3.673", "H 3.488 -1.749 0.956", "H 3.580 0.614 0.424", "H 3.191 -0.098 2.701", "H -0.531 -1.236 3.869", "H -2.312 0.383 4.136", "H -0.080 0.908 4.898", "H 1.629 1.671 -2.037", "H 2.059 3.675 -0.748", "H -0.090 3.360 -1.810", "H 2.329 -1.155 -1.846", "H 1.419 -3.132 -0.811", "H 1.451 -2.931 -3.220", "H -0.593 -1.017 -1.184", "H -2.155 0.804 -0.872", "H -3.592 1.023 -1.448", "H -2.253 -1.138 0.793", "H -2.436 -2.383 1.706", "H -1.774 0.917 -2.985", "H -0.775 -0.225 -3.208"]}, "run_times": ["search by a learned potential (OrbMol-v2) plus a model of solvation (32 atoms): 631 s on 32 vCPUs (Intel Xeon).", "convergence of saddles, with the descents to their ends, by B3LYP-D4 in C-PCM water, in PySCF, 4 runs (32 atoms): 842 to 1,401 s each on 16 vCPUs (AMD EPYC, Intel Xeon).", "relaxation of the lowest candidates by B3LYP-D4 in C-PCM water, in PySCF, 3 runs (32 atoms): 601 to 674 s each on 16 vCPUs (AMD EPYC, Intel Xeon).", "vibrations by B3LYP-D4 in C-PCM water, in PySCF, 5 runs (32 atoms): 695 to 952 s each on 32 vCPUs (AMD EPYC).", "search by a learned potential (OrbMol-v2) plus a model of solvation, 3 runs (11 to 21 atoms): 213 to 298 s each on 16 vCPUs (AMD EPYC).", "relaxation of the lowest candidates by B3LYP-D4 in C-PCM water, in PySCF, 2 runs (18 to 21 atoms): 395 to 409 s each on 8 vCPUs (AMD EPYC).", "vibrations by B3LYP-D4 in C-PCM water, in PySCF, 2 runs (18 to 21 atoms): 315 to 614 s each on 16 vCPUs (AMD EPYC).", "relaxation of the lowest candidates by B3LYP-D4 in C-PCM water, in PySCF, 3 runs (3 to 11 atoms): 17 to 108 s each on 4 vCPUs (AMD EPYC).", "vibrations by B3LYP-D4 in C-PCM water, in PySCF, 3 runs (3 to 11 atoms): 7 to 101 s each on 4 vCPUs (AMD EPYC).", "search by a learned potential (OrbMol-v2) plus a model of solvation, 2 runs (3 to 6 atoms): 10 to 18 s each on 4 vCPUs (AMD EPYC).", "def2-TZVPD single points in PySCF, in four functionals in SMD water, and in ωB97M-V also in C-PCM and a vacuum, 5 runs (32 atoms): 725 to 1,339 s each on 8 vCPUs (AMD EPYC).", "def2-TZVPD single points in PySCF, in four functionals in SMD water, and in ωB97M-V also in C-PCM and a vacuum, 5 runs (3 to 21 atoms): 18 to 406 s each on 4 vCPUs (AMD EPYC)."]}